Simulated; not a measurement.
{"formula": "Sb3Te", "space_group": "Cmcm", "property": "Mössbauer parameters", "of": {"nucleus": "121Sb"}, "method": {"name": "r²SCAN+rVV10", "program": "dft", "known_error": "In our tests its isomer shifts missed 16 measured ones by 0.5 mm/s on average, and its quadrupole couplings missed 83 measured ones of various elements, three of them Sb's, by 10% in the median."}, "notes": ["The parameters are for atoms at rest. Velocities are for the γ ray of 37.13 keV. The coupling is eQVzz, for the ground level's tabulated quadrupole moment Q of −543 mb (Stone, IAEA, INDC(NDS)-0833, 2021). A site's number counts its element's sites in the structure's order.", "The isomer shift is against InSb, from the density at the nucleus by a straight line that is fitted to the measured shifts of 16 sites. In our tests that line put InSb itself at +0.47 mm/s, and not at zero. How well it ranks similar crystals hasn't been tested.", "Spin–orbit coupling is left out, which can move the gradients at and beside Sb and Te. In our tests it moved some heavy elements' by next to nothing, and Bi's in Bi₂Se₃ by over half."], "caution": "Some of these results are doubtful; see the notes after them.", "structure": {"cell": {"a": 8.911, "b": 8.964, "c": 6.134}, "sites": [["Sb", "4c", 0, 0.0183, 0.25], ["Sb", "8g", 0.2395, 0.24, 0.25], ["Te", "4c", 0, 0.4983, 0.25]], "relaxed_in": "r²SCAN+rVV10", "starting_structure": "a calculated one from the Alexandria database"}, "values": {"sites": {"Sb1": {"isomer_shift_mm_per_s": -2.58, "quadrupole_coupling_mm_per_s": 1.95, "Vzz_1e21_V_per_m2": -4.45, "asymmetry": 0.09, "Vzz_axis": "along b"}, "Sb2": {"isomer_shift_mm_per_s": -3.39, "quadrupole_coupling_mm_per_s": -4.4, "Vzz_1e21_V_per_m2": 10.0, "asymmetry": 0.44, "Vzz_axis": "towards a neighbouring Te"}}, "mean_isomer_shift_mm_per_s": -3.12}, "ground_state": {"method": "r²SCAN+rVV10", "program": "dft", "energy_above_hull_meV_per_atom": 93, "magnetic_order": "none"}, "notes_on_the_results": {"notes": ["At Sb1, a coarser mesh of k-points changes the quadrupole coupling by 0.29 mm/s.", "By Löwdin's projections, Sb1's valence shell holds 1.78 s and 3.19 p electrons, of which the p orbital along the axis of Vzz holds 1.10 electrons, and the two across it 1.05 each on average; Sb2's valence shell holds 1.82 s and 3.13 p electrons, of which the p orbital along the axis of Vzz holds 1.02 electrons, and the two across it 1.06 each on average. These counts move charge from anions to cations, so they compare only between sites with like neighbours, and to about 0.03 electron. In our tests an imbalance of under 0.2 electron followed the gradient poorly. In a few test crystals an s electron was worth about −19 mm/s of shift, and a p electron +1."]}, "run_times": {"this_property": ["r²SCAN+rVV10 single point with electric field gradients, 2 runs (8 atoms): 13 s (800 k-points) and 29 s (1,600 k-points) on 16 vCPUs (AMD EPYC).", "r²SCAN+rVV10 single point (8 atoms, 360 k-points): 12 s on 16 vCPUs (AMD EPYC).", "Together these used 14 vCPU-minutes."]}}